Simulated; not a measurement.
{"material": "amorphous SiO₂/largely crystalline HfO₂ with an oxide layer of 50% V and 50% Y, at 3.6×10¹⁴ cations/cm²", "family": "thinner and thicker dipole layers between amorphous silica and largely crystalline hafnia", "design": {"dopant": "V", "codopant": "Y", "share": 50, "cations": 4}, "added_cations_1e14_per_cm2": {"V": 1.81, "Y": 1.81}, "method": "Learned potentials made this structure. NEP89 quenched the two films, and PET-MAD relaxed them, and then, with every mass set to 25 u, melted the middle of the stack at 5000 K, held it at 3200 K for 4.5 ps, cooled it to 1400 K in 9 ps and then to 100 K, and relaxed it. r²SCAN at 500 eV (PAW, Γ point, dipole correction) then relaxed it for up to 12 steps, towards 0.12 eV/Å. Atoms tagged 0 stayed where the potentials put them, and those tagged 2 moved as one body. The undoped stacks' and crystalline oxides' values were calculated beforehand in the DFT code, with the same PAW files. A threshold shift is the vacuum step of a blank, which is the same stack with a layer of HfO₂, less this stack's. The blank's layer has as many cations as this one. What HSE06 adds to the blank is taken from a blank with eight. No cell was tested for whether bonds still join the silica to the hafnia.", "check_against_measurements": "At this dose the method failed its check. With La, Al and Y, mean shifts from the blank were 0.165 V off, where predicting no shift gives 0.166, though the three came out in the measured order. From the stack with no layer, which wasn't the check's zero, they were 0.05 V off. The measured values were interpolated or scaled from other doses, and the other elements and quantities are unchecked at this one. No measured shift was compared for V. Measured with Y alone, in other stacks: −0.14 V for 0.1 nm of its oxide, and −0.22 V for 0.7 nm (Zheng et al., IEEE Transactions on Electron Devices, 2022).", "limits": "There is no silicon channel, gate metal or fixed charge, and the layer was put at the interface by hand. The potentials have no explicit long-range electrostatics. PET-MAD's energies favour large dipoles more than r²SCAN's do, so it probably exaggerates differences between layers. The slab's free faces can set its gap. The melt's height is fixed by an assumed volume for each oxide, which the added thickness mostly repeats.", "note": "This is one small glass. Its step scatters from glass to glass by 0.6 to 1.2 V, depending on the layer, so only the mean of many is a prediction. A state's shares are as the DFT code divides it among the atoms, and another division would give other shares.", "zero_of_the_shifts": "The blank only adds HfO₂ to HfO₂, which should shift nothing, yet its vacuum step lies 0.21 ± 0.05 V from that of the stack with no layer, for an unknown cause. So the zero of these shifts is unsure by about that much, and those from the blank were mostly more negative than the measured ones. This layer's mean shift is negative from the blank and positive from the stack with no layer, so the calculation doesn't show which way it moves a threshold.", "threshold_shift_of_all_cells_V": {"mean": -0.202, "standard_error": 0.075, "cells": 128, "mean_from_the_stack_with_no_layer": 0.011}, "r2SCAN": {"vacuum_step_hafnia_less_silica_eV": -2.45, "slab_gap_eV": 1.44, "highest_filled_state_shares": {"Si": 0.03, "O": 0.94, "Hf": 0.03, "V": 0.01, "Y": 0.0}, "lowest_empty_state_shares": {"Si": 0.0, "O": 0.24, "Hf": 0.03, "V": 0.74, "Y": 0.0}, "threshold_shift_V": 1.438, "largest_force_left_eV_per_angstrom": 0.04, "dopants": {"V": {"effective_coordination_number": 4.18, "oxygen_bond_angstrom": 1.751, "share_of_its_oxygens_on_Si": 0.0, "share_of_its_oxygens_on_Hf": 0.78}, "Y": {"effective_coordination_number": 4.8, "oxygen_bond_angstrom": 2.28, "share_of_its_oxygens_on_Si": 0.38, "share_of_its_oxygens_on_Hf": 0.5}}, "Si_O_Si_bridges": 44, "oxygens_on_one_Si": 8, "O_O_bonds": 0}, "structure_from_the_learned_potentials": {"cell_angstrom": [10.5, 10.5, 28.0], "elements": "Si O Si Si Si O O O O Si O O Si O O O O O Si O O Si O O Si Si O Si O Si O O O O Si O O Si O Si O O O Si Si O Si Si Si O Si O O O Si O O O O O O O O Si O O O O O Si O O Hf O Hf O O O O O O Hf O O O Hf Hf O Hf O O Hf Hf Hf O O Hf O Hf O O Hf Hf Hf O Hf O O O Hf O O Hf Hf Hf O O O O O O Hf O O Hf O O O O O O O O O O Hf O O Hf Hf O O O O O O O V O V O O Y Y O O", "tags": "000010011100010000011100110110011101101110000110110000111001101111001000221212122212212122222111211121122122221122122121122111222221111112111111111111111111", "positions_angstrom": [[8.664, 9.329, 6.241], [10.185, 8.838, 6.18], [7.684, 6.596, 6.094], [7.259, 2.282, 8.52], [8.816, 8.439, 11.28], [2.057, 10.131, 6.162], [5.978, 1.662, 7.726], [2.702, 5.222, 10.883], [3.997, 7.298, 11.874], [2.796, 2.38, 9.087], [9.453, 3.037, 5.247], [3.985, 9.291, 7.637], [4.941, 5.082, 6.267], [10.126, 10.478, 9.3], [10.035, 4.465, 7.496], [1.264, 8.725, 8.225], [8.048, 9.364, 7.761], [1.68, 3.224, 8.293], [7.469, 8.053, 8.56], [3.349, 9.694, 12.666], [3.565, 7.255, 9.331], [1.771, 9.911, 12.361], [6.226, 5.941, 5.751], [8.746, 0.332, 5.63], [5.277, 4.357, 9.184], [3.846, 6.307, 10.625], [8.416, 2.32, 7.404], [9.155, 0.724, 10.375], [4.181, 3.172, 9.322], [5.539, 1.998, 6.18], [4.389, 0.881, 5.91], [0.732, 6.232, 12.358], [10.175, 8.1, 10.418], [7.813, 1.343, 9.723], [3.386, 0.126, 6.951], [2.175, 1.961, 10.501], [0.393, 4.94, 9.925], [2.026, 5.938, 6.114], [8.804, 10.096, 11.537], [4.527, 8.851, 11.904], [6.767, 3.706, 9.108], [6.88, 1.986, 5.257], [7.811, 8.13, 5.492], [4.512, 8.522, 8.938], [0.859, 4.606, 8.41], [10.006, 1.912, 11.053], [1.02, 2.138, 11.612], [1.22, 8.806, 6.604], [1.16, 5.072, 11.379], [5.195, 5.404, 10.409], [9.922, 4.499, 5.867], [8.8, 5.603, 5.472], [1.813, 5.718, 7.715], [5.887, 7.891, 8.419], [3.554, 6.825, 15.304], [1.05, 3.64, 12.176], [5.907, 8.835, 12.706], [4.932, 5.23, 7.87], [3.539, 5.602, 5.648], [1.678, 9.628, 10.748], [1.333, 0.968, 12.696], [0.9, 5.006, 5.351], [4.702, 9.357, 10.334], [0.594, 9.192, 9.629], [7.701, 8.084, 10.152], [8.533, 7.752, 12.723], [4.967, 3.49, 5.956], [1.839, 7.519, 5.861], [9.876, 1.947, 14.712], [8.409, 1.913, 5.833], [7.998, 6.759, 7.708], [3.024, 1.074, 8.195], [6.254, 5.28, 21.227], [7.366, 3.53, 20.937], [4.645, 10.351, 18.612], [10.087, 0.027, 20.739], [8.727, 5.243, 18.6], [7.697, 1.781, 22.751], [5.966, 5.257, 19.035], [4.888, 1.777, 22.703], [10.086, 3.523, 20.735], [3.59, 0.027, 22.326], [8.59, 0.247, 16.892], [2.118, 0.026, 20.934], [7.368, 0.032, 20.937], [1.766, 9.011, 17.007], [1.003, 1.777, 21.216], [3.413, 5.212, 18.899], [1.004, 8.777, 21.219], [2.446, 8.778, 22.749], [2.445, 1.78, 22.742], [8.842, 3.527, 22.324], [1.004, 5.276, 21.217], [9.853, 3.62, 18.649], [5.928, 1.796, 19.079], [0.881, 0.454, 17.19], [6.255, 8.781, 21.225], [3.38, 1.595, 19.16], [9.948, 7.079, 18.553], [10.021, 4.789, 14.681], [4.838, 0.03, 20.743], [4.718, 6.981, 18.61], [2.101, 5.197, 17.328], [8.842, 0.029, 22.326], [7.699, 5.278, 22.753], [7.313, 5.483, 16.942], [10.14, 1.778, 22.695], [4.889, 5.279, 22.702], [2.116, 7.027, 20.935], [6.252, 1.78, 21.226], [5.974, 8.796, 19.093], [2.705, 8.22, 15.394], [3.591, 7.026, 22.327], [3.588, 3.527, 22.326], [9.892, 0.116, 18.574], [10.085, 7.026, 20.735], [4.888, 8.777, 22.699], [0.74, 8.902, 18.95], [2.445, 5.277, 22.748], [7.6, 8.913, 15.172], [6.06, 0.071, 17.174], [8.844, 7.028, 22.327], [7.698, 8.784, 22.752], [0.821, 1.909, 19.071], [4.708, 3.61, 18.656], [8.665, 7.106, 17.014], [4.837, 7.028, 20.742], [10.14, 5.275, 22.692], [4.837, 3.527, 20.744], [2.117, 3.529, 20.93], [10.14, 8.772, 22.695], [0.595, 3.621, 16.905], [8.753, 8.898, 18.768], [3.494, 8.638, 18.35], [4.899, 6.963, 14.492], [7.412, 8.842, 17.244], [0.75, 5.166, 19.045], [7.366, 7.031, 20.942], [7.203, 1.79, 17.479], [6.81, 7.534, 13.979], [3.212, 0.324, 17.093], [0.101, 8.861, 15.833], [8.696, 1.884, 18.856], [3.831, 6.3, 16.849], [6.166, 7.171, 17.192], [3.045, 3.173, 17.278], [7.333, 5.84, 15.04], [2.294, 1.655, 17.844], [2.328, 5.715, 15.09], [9.92, 3.408, 15.54], [0.701, 9.091, 13.27], [6.062, 3.511, 17.123], [9.544, 10.146, 14.601], [0.616, 7.004, 14.29], [8.53, 3.424, 16.682], [1.061, 6.942, 17.272]]}, "structure_after_r2SCAN": {"cell_angstrom": [10.5, 10.5, 28.0], "elements": "Si O Si Si Si O O O O Si O O Si O O O O O Si O O Si O O Si Si O Si O Si O O O O Si O O Si O Si O O O Si Si O Si Si Si O Si O O O Si O O O O O O O O Si O O O O O Si O O Hf O Hf O O O O O O Hf O O O Hf Hf O Hf O O Hf Hf Hf O O Hf O Hf O O Hf Hf Hf O Hf O O O Hf O O Hf Hf Hf O O O O O O Hf O O Hf O O O O O O O O O O Hf O O Hf Hf O O O O O O O V O V O O Y Y O O", "tags": "000010011100010000011100110110011101101110000110110000111001101111001000221212122212212122222111211121122122221122122121122111222221111112111111111111111111", "positions_angstrom": [[8.664, 9.329, 6.241], [10.185, 8.838, 6.18], [7.684, 6.596, 6.094], [7.259, 2.282, 8.52], [8.911, 8.48, 11.197], [2.057, 10.131, 6.162], [5.978, 1.662, 7.726], [2.778, 5.255, 10.938], [4.069, 7.411, 11.854], [2.813, 2.394, 9.074], [9.453, 3.037, 5.247], [3.985, 9.291, 7.637], [4.941, 5.082, 6.267], [10.176, 10.566, 9.27], [10.035, 4.465, 7.496], [1.264, 8.725, 8.225], [8.048, 9.364, 7.761], [1.68, 3.224, 8.293], [7.469, 8.053, 8.56], [3.494, 9.866, 12.564], [3.561, 7.277, 9.357], [1.918, 10.008, 12.243], [6.226, 5.941, 5.751], [8.746, 0.332, 5.63], [5.29, 4.374, 9.186], [3.9, 6.351, 10.651], [8.416, 2.32, 7.404], [9.197, 0.783, 10.354], [4.192, 3.189, 9.327], [5.539, 1.998, 6.18], [4.389, 0.881, 5.91], [0.832, 6.344, 12.297], [10.264, 8.165, 10.358], [7.827, 1.361, 9.736], [3.386, 0.126, 6.951], [2.2, 2.018, 10.514], [0.445, 4.949, 9.938], [2.026, 5.938, 6.114], [8.905, 10.13, 11.512], [4.655, 8.95, 11.846], [6.774, 3.708, 9.11], [6.88, 1.986, 5.257], [7.811, 8.13, 5.492], [4.512, 8.522, 8.938], [0.859, 4.606, 8.41], [10.027, 1.974, 11.063], [1.041, 2.22, 11.605], [1.22, 8.806, 6.604], [1.222, 5.131, 11.375], [5.236, 5.44, 10.405], [9.922, 4.499, 5.867], [8.8, 5.603, 5.472], [1.813, 5.718, 7.715], [5.887, 7.891, 8.419], [3.867, 7.019, 15.005], [1.088, 3.708, 12.201], [6.058, 8.979, 12.607], [4.932, 5.23, 7.87], [3.539, 5.602, 5.648], [1.778, 9.746, 10.647], [1.354, 1.016, 12.681], [0.9, 5.006, 5.351], [4.767, 9.416, 10.275], [0.647, 9.282, 9.589], [7.75, 8.115, 10.135], [8.691, 7.723, 12.591], [4.967, 3.49, 5.956], [1.839, 7.519, 5.861], [10.092, 2.248, 14.433], [8.409, 1.913, 5.833], [7.998, 6.759, 7.708], [3.024, 1.074, 8.195], [6.735, 5.596, 20.893], [7.847, 3.846, 20.603], [5.105, 10.667, 18.286], [10.568, 0.343, 20.405], [9.191, 5.557, 18.344], [8.177, 2.096, 22.417], [6.428, 5.577, 18.685], [5.368, 2.093, 22.369], [10.567, 3.838, 20.401], [4.071, 0.343, 21.992], [9.029, 0.546, 16.598], [2.599, 0.342, 20.6], [7.848, 0.348, 20.604], [2.213, 9.312, 16.689], [1.483, 2.093, 20.882], [3.874, 5.501, 18.613], [1.485, 9.093, 20.885], [2.926, 9.094, 22.415], [2.926, 2.096, 22.408], [9.323, 3.843, 21.99], [1.485, 5.592, 20.883], [10.29, 3.918, 18.34], [6.404, 2.094, 18.769], [1.359, 0.796, 16.856], [6.736, 9.097, 20.891], [3.865, 1.93, 18.83], [10.385, 7.397, 18.233], [10.251, 5.085, 14.46], [5.319, 0.346, 20.409], [5.137, 7.293, 18.277], [2.514, 5.466, 17.054], [9.322, 0.345, 21.992], [8.179, 5.594, 22.419], [7.714, 5.757, 16.732], [10.62, 2.094, 22.362], [5.369, 5.594, 22.368], [2.597, 7.343, 20.601], [6.732, 2.096, 20.892], [6.436, 9.11, 18.77], [3.075, 8.448, 15.077], [4.071, 7.342, 21.993], [4.069, 3.843, 21.992], [10.358, 0.411, 18.234], [10.566, 7.342, 20.401], [5.369, 9.093, 22.365], [1.22, 9.22, 18.635], [2.926, 5.593, 22.414], [7.995, 9.187, 14.904], [6.504, 0.378, 16.856], [9.325, 7.343, 21.993], [8.179, 9.099, 22.419], [1.309, 2.218, 18.744], [5.133, 3.898, 18.33], [9.083, 7.385, 16.718], [5.318, 7.343, 20.408], [10.621, 5.591, 22.358], [5.318, 3.843, 20.41], [2.598, 3.845, 20.597], [10.621, 9.088, 22.361], [1.011, 3.901, 16.583], [9.223, 9.2, 18.461], [3.948, 8.961, 18.044], [5.214, 6.986, 14.212], [7.851, 9.14, 16.951], [1.211, 5.455, 18.734], [7.847, 7.347, 20.608], [7.656, 2.084, 17.175], [7.088, 7.725, 13.852], [3.68, 0.637, 16.768], [0.469, 9.214, 15.693], [9.163, 2.166, 18.561], [4.195, 6.608, 16.572], [6.566, 7.5, 16.848], [3.489, 3.48, 16.942], [7.683, 6.039, 14.841], [2.755, 1.958, 17.51], [2.628, 5.92, 14.881], [10.279, 3.686, 15.271], [0.87, 9.137, 13.112], [6.484, 3.791, 16.822], [9.908, 10.451, 14.346], [0.813, 7.182, 14.2], [8.954, 3.733, 16.471], [1.473, 7.232, 16.963]]}, "run_times": ["melt and quench of 2 cells with the learned potential PET-MAD, 64 runs (156 atoms): 1,928 to 7,287 s each on 4 vCPUs (AMD EPYC, Intel Xeon).", "r²SCAN relaxation, 128 runs (156 atoms): 80 to 894 s each on 16 vCPUs (AMD EPYC, Intel Xeon).", "HSE06 single point, 4 runs (156 atoms): 507 to 569 s each on 16 vCPUs (AMD EPYC)."]}